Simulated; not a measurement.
{"formula": "Zr6Fe2Ir", "space_group": "Immm", "property": "altermagnetism and spin splitting", "method": {"name": "r²SCAN", "program": "dft", "known_error": "Its classing of a given order agreed with a second analysis for all 137 antiferromagnets in our tests, so it is as sure as the calculated order and structure."}, "notes": ["The values leave out spin–orbit coupling.", "The remaining notes are on the crystal's structure and ground state.", "r²SCAN puts the magnetic metals Cr, Fe and Co too low in energy beside many of their compounds, so one that has been made can seem unstable, most of all where that element is among its competing phases.", "r²SCAN can give a metal moments that are too large, or that the real one lacks, and can choose the wrong order."], "values": {"is_altermagnet": false, "largest_spin_moment_within_a_sphere_μB": 1.47}, "structure": {"cell": {"a": 8.825, "b": 8.78, "c": 8.917}, "sites": [["Zr", "8l", 0, 0.3083, 0.2473], ["Zr", "8m", 0.1972, 0, 0.1716], ["Zr", "8n", 0.2731, 0.3159, 0], ["Fe", "4g", 0, 0.1572, 0], ["Fe", "4i", 0, 0, 0.3824], ["Ir", "2b", 0, 0.5, 0.5], ["Ir", "2d", 0.5, 0, 0.5]], "relaxed_in": "r²SCAN", "starting_structure": "a calculated one from the Alexandria database"}, "ground_state": {"method": "r²SCAN", "program": "dft", "energy_above_hull_meV_per_atom": 105, "magnetic_order": "antiferromagnetic"}, "notes_on_the_results": {"notes": ["In the calculated order, spins are parallel out to 3.68 Å, and opposed in all of the Fe1–Fe2 pairs at 5.44 Å and in none at 5.68 Å. An element's sites are numbered as they come in the structure. The real crystal's pattern can be another.", "It isn't an altermagnet, since a translation takes one spin's atoms to the other's, which makes the two spins' bands the same at every k-point. None of the orders that were searched is one."]}}